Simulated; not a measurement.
{"formula": "EuSiF6", "space_group": "R-3m", "property": "Bader charges", "method": {"name": "r²SCAN, with Bader's analysis of the density", "program": "our DFT code", "known_error": "In our tests on over 100 crystals, our DFT code's and VASP's mean charges of an element differed by 0.01 e in the median, and by about 0.3 e at most, in perchlorates, where our DFT code's match a calculation with all the electrons."}, "notes": ["A Bader charge is not an oxidation state: in a salt it's usually smaller, and in an alloy it also counts how the atoms share the space.", "Our own script averages the atoms' charges, and gives any maximum of the density on a bond between two like atoms of a non-metal or metalloid to those atoms.", "The remaining notes are on the crystal's structure and ground state.", "r²SCAN can make the volume of a compound of divalent Eu 5% too small.", "Going by its formulas, the lowest mixture of competing phases holds more trivalent Eu than the crystal does. r²SCAN binds that ion too weakly, and so puts the crystal too low against that mixture, by up to about 30 meV per atom.", "r²SCAN puts europium's filled 4f states too high, so the real gap may be much wider than r²SCAN's.", "r²SCAN can choose the wrong magnetic order, or give one to a crystal that really has none."], "caution": "The crystal's structure or ground state is in some doubt; see the notes after the results.", "structure": {"cell": {"a": 6.981, "c": 6.664}, "sites": [["Eu", "3a", 0, 0, 0], ["Si", "3b", 0, 0, 0.5], ["F", "18h", 0.1128, 0.8872, 0.6504]], "relaxed_in": "r²SCAN", "starting_structure": "a calculated one, made by putting other elements into a structure from the Materials Project or the Crystallography Open Database and relaxing it with the learned potential PET-OMat"}, "values": {"mean_charges_e": {"Eu": 1.77, "Si": 3.42, "F": -0.86}, "mean_basin_volumes_Å3": {"Eu": 17.6, "Si": 2.3, "F": 12.3}}, "ground_state": {"method": "r²SCAN", "program": "our DFT code", "energy_above_hull_meV_per_atom": 0, "magnetic_order": "ferromagnetic", "kind_of_order_is_decided_in_this_method": false}, "notes_on_the_results": {"notes": ["The remaining notes are on the crystal's structure and ground state.", "The magnetic order is undecided, since the lowest states are too close to rank with confidence.", "The gap depends on the order: in r²SCAN and on the same k-points, another state, with opposed spins and no net moment, has a gap that is 0.18 eV wider."]}, "run_times": {"this_property": ["Our DFT code, r²SCAN single point with Bader charges (8 atoms, 8×8×8 k-mesh, spin-polarised): 53 s on 4 vCPUs (Intel Xeon)."]}}